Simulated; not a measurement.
{"film": "amorphous In–Al oxide (In:Al = 2:1)", "defect": "an oxygen vacancy", "series": "Oxygen vacancies in amorphous In–Al oxide (In:Al = 2:1), from site to site", "method": "Plane-wave PAW DFT in our DFT code, at the one k-point (¼, ¼, ¼) and at the film's own fixed lattice. r²SCAN found the structures, with the middle of a smooth cutoff at 330 eV in the searches and then at 540 eV. HSE06, DD-PBE0 and HISS are single points at those structures, at 510 eV. DD-PBE0 has 1/ε∞ = 0.284 of exact exchange, by the film's calculated ε∞, and HISS is a double range-separated hybrid. An even number of electrons was relaxed without spin, and then tested for a lower magnetic state in r²SCAN, but in the hybrids only at saddles with a narrow gap. \"HSE06, relaxed\" is no single point, but has each structure converged again in HSE06. At each charge DFT relaxed starting structures about the site, and for a full shell that stayed there a learned potential proposed more. The lowest form at the site was taken, which needn't be the lowest in the cell. Where hops were searched, it then settled, step by step, into any lower minimum that it reaches with its electrons kept, either over less than 0.2 eV or, if that minimum is no hop away, by a way no higher than its lowest hop. Values are for the settled form unless they say otherwise. A vacancy lies at that O site of the perfect film which is left over when all O are matched to those by the least movement, so it can move while trapped electrons stay on some of the same metals. An ionised one often settles at another site, and its main level then includes that move. Annealing, which wasn't done, would let an ionised one find lower sites and the glass close up further about it, and so raise its levels. Where no other start held two electrons, some moved metals or an O by 1 to 3 Å to make room for them, and how fast such a form arises is unknown. A formation energy has the Fermi level at the conduction edge, counts O from ½O₂ and H from ½H₂ at rest, and has Kumagai and Oba's correction for a charge's images. A level (q/q′) is the Fermi level at which those charges tie. Levels are counted from the same method's conduction edge in the perfect cell, with its atoms at rest, so a negative one is in the gap and a positive one in the band. That edge is at Γ, from a 2×2×2 mesh. Electrons that spread over more than a quarter of the atoms are the band's, and give no value. Atoms' shares and charges, lengths and harmonic wavenumbers are r²SCAN's. A free energy adds the ideal gas and three modes for each atom that comes or goes, and no other change in the film's vibrations or edges. To see whether the glass itself had relaxed, each full shell's form was undone, with any missing O put back in the best of up to 25 holes. A form one hop away wasn't, and may include such a gain. It's the end of one of the lowest few hops, and others may end lower. A metal counts as bonded to O and to H within 2.65 and 2.45 Å for In and 2.35 and 2.2 Å for Al. A bond to O is broken or made if it passes that by 0.15 Å on both sides. Coordinates are in Å from the O, the vacant site, the H or the middle of two H.", "film's_making": "The film is modelled by 6 cubic and periodic cells of 150 atoms, with no surface and no hydrogen of their own. They're fully oxidised (In at +3, Al at +3), so no cation dopes them, and they have no carriers. A learned potential cooled each from a melt, at 30 K/ps from 1,900 to 700 K, at no pressure. Its cations began mixed at random, and cells so small can't show whether they would separate. r²SCAN relaxed the cells to zero pressure, though a cube keeps a shear stress, mostly of 1 to 2 GPa, and aged them: it put a vacancy (neutral, and +2) or a proton at each O, or a hydride beside each metal atom, relaxed, undid that and relaxed again, and kept forms that were over 0.04 eV lower with no O–O or metal–metal bond. A wider search can still find lower ones. A sputtered or ALD film isn't made so, and its structure may differ.", "known_errors": "A random sample of defects was repeated, across some tens of amorphous oxides of In or Sn with various other cations. At the same structures, 34 r²SCAN levels differed in VASP by 0.03 eV, and 70 formation energies by 0.05 (root mean squares; 2 and 4% of the gap). From each method's conduction edge, 136 levels lay on average 0.53 eV higher in r²SCAN than in the RPA with G₀W₀'s edge, and 0.38 higher in HSE06 (20 and 14% of G₀W₀'s gap). DD-PBE0's and HISS's differed from the RPA's by 2 and 4% of it (root mean squares), though their gaps are 19 and 23% wider. None of those was a one-electron level, or that of a hydroxyl's own search. The following tests are of the same methods in amorphous In–Ga–Zn oxides, and not in this film. At 34 sites r²SCAN's search was repeated with twice the effort and another seed. Of their 60 forms, 49 kept their energy within 0.05 eV. Seven came out lower, by up to 0.4 eV (about 30% of r²SCAN's gap), and four higher, by up to 0.75. Forms in five compositions were relaxed again in cells eight times as large, in r²SCAN at the lower cutoff and with no new search. Some bare vacancies then gave their electrons to the band, and fell by 0.4 to 1.5 eV (30% of r²SCAN's gap or more), so the small cell can hold forms that a film wouldn't. They were all three neutral ones whose filled level lay within 0.3 eV of the conduction edge, three of 13 from there to 0.7, and seven of nine at +1 within 0.6, but none of 13 deeper forms. With electrons kept at the defect, 39 levels moved by 0.05 eV (root mean square; 4% of that gap), and 81 formation energies by 0.06, but 20 others, in which more than five atoms move over 0.5 Å, by 0.18 (15%). Where the ionised vacancy barely stays at its site, how far it settles depends on the search. ", "lab_check": "Nothing that this method gives for defects in this film has been checked against measurements. Against six measured amorphous oxides with Sn or Mg, HSE06's gaps were on average 31% too narrow, and HISS's and DD-PBE0's 12 and 15% off (root mean squares). What follows is of the same method in oxides of In, Ga and Zn alone. We found no measured thermodynamic level or formation energy of this defect in an amorphous film, so those and their trends with composition are unchecked. In crystalline ZnO, each method makes the vacancy deep, with no stable +1 charge, as is observed. Its filled level's depth there was 32% (1.0 eV) less than its absorption peak's energy in HSE06, which misses our bar of 0.8 eV, and 9 to 11% less in DD-PBE0 and HISS. With no bar set, 53 neutral vacancies' filled levels in amorphous InGaZnO₄ were compared with the mean optical depths of states in two sorts of transistor, which were put down to vacancies only by comparison with DFT. On average HSE06's were 17 and 31% too shallow, DD-PBE0's 36 and 13% too deep, and HISS's within 15%. HSE06's gap of amorphous InGaZnO₄ is 21% under measured ones, and DD-PBE0's and HISS's are 8 to 9% over.", "cell": {"atoms": "In40 Al20 O90", "side_Å": 12.48, "film's_density_g/cm³": 5.73}, "site": "cell 1, site 114 (In2Al), an O that was chosen at random, apart from its cell's others", "that_O_in_the_perfect_film": {"its_metals_(and_how_many_O_each_has)": "Al at 1.78 Å (4 O), In at 2.12 Å (6 O), In at 2.15 Å (6 O)", "Bader_charge_e": -1.46, "electron's_potential_energy_over_the_mean_at_O_eV": 0.03, "atoms_within_3.5_Å_xyz": "O 0.00 0.00 0.00; Al -1.51 -0.60 -0.73; In 1.89 0.35 -0.89; In -0.99 1.16 1.51; O -2.52 -0.52 0.77; O -1.06 2.50 -0.28; O -1.18 -2.26 -1.24; In 1.44 -1.16 2.24; O 1.40 -1.05 -2.39; O 2.81 -0.41 0.87; O -2.44 0.55 -1.73; O 0.38 0.56 2.98; O -0.29 -2.31 2.00; O 1.24 1.69 -2.61; In 0.12 -3.40 0.26"}, "cell's_gap_eV": {"r²SCAN": 1.71, "HSE06": 2.71, "DD-PBE0": 3.73, "HISS": 3.64, "HSE06, relaxed": 2.75}, "calculated_static_permittivity_in_the_correction": 13.7, "charges": [{"charge": "+2", "starting_structures": "27, of which 10 went to another place or bonding", "has_settled_at_another_O_site": {"its_metals_(and_how_many_O_each_has)": "In at 2.08 Å (5 O), In at 2.12 Å (6 O), In at 2.19 Å (5 O)", "Bader_charge_e": -1.26, "electron's_potential_energy_over_the_mean_at_O_eV": 0.43}, "from_the_chosen_site_Å": 2.97, "film's_change": {"furthest_move": "O by 1.98 Å", "move_over_0.5_Å": "9 O, 3 In and 3 Al", "bonds_broken": "8 In–O and 2 Al–O", "bonds_made": "8 In–O and 1 Al–O"}, "atoms_within_3.5_Å_xyz": "O -1.93 0.38 -0.19; O 1.14 0.11 -1.72; In -0.84 0.90 -1.84; In -1.48 -0.79 1.51; In 1.20 -1.81 -1.05; O -0.48 -2.42 0.07; O 0.07 -0.90 2.87; O 0.36 3.08 0.84; O 0.31 2.69 -1.89", "formation_energy_eV": {"r²SCAN": 2.88, "HSE06": 2.97, "DD-PBE0": 3.86, "HISS": 3.9, "HSE06, relaxed": 3.03}, "of_which_the_images'_correction_in_r²SCAN_eV": 0.27, "a_lower_form_one_hop_away": {"hop": "the vacancy moves", "barrier_in_r²SCAN_eV": 0.37, "formation_energy_eV": {"r²SCAN": 2.63, "HSE06": 2.81, "DD-PBE0": 3.73, "HISS": 3.9, "HSE06, relaxed": 2.87}}, "formation_energy_at_the_chosen_site,_before_it_settles_eV": {"r²SCAN": 4.02, "HSE06": 4.04, "DD-PBE0": 4.94, "HISS": 5.09, "HSE06, relaxed": 4.11}}, {"charge": "+1", "starting_structures": "5, of which 5 gave electrons to the conduction band", "no_form": "r²SCAN found none here, and the hybrids weren't tried."}, {"charge": "0", "starting_structures": "32, of which 3 gave electrons to the conduction band", "trapped_electrons": {"of_the_highest_filled_level": "In with 4 O has 23% (and gains 0.69 e), In with 5 O has 14% (and gains 0.42 e)", "closest_of_those_metals": "In–In at 3.04 Å, against 3.84 in the perfect film"}, "film's_change": {"furthest_move": "O by 0.73 Å", "move_over_0.5_Å": "2 O, 1 Al and 1 In", "bonds_broken": "1 In–O and 1 Al–O", "bonds_made": "2 Al–O"}, "atoms_within_3.5_Å_xyz": "In 1.40 0.51 -0.66; In -0.83 1.00 1.34; O -0.56 -1.92 -1.24; Al -1.95 -0.87 -1.09; O -2.46 -0.59 0.60; O -1.10 2.52 -0.34; O -0.24 -2.14 1.91; O 2.75 -0.42 0.77; O 1.71 -0.73 -2.38; In 1.55 -1.15 2.32; O 0.44 0.55 3.02; O -2.60 0.63 -1.79; In 0.28 -3.26 0.22; O 1.03 1.88 -2.62", "trapped_electrons'_Kohn–Sham_level_eV": {"r²SCAN": -0.66, "HSE06": -1.18, "DD-PBE0": -2.07, "HISS": -1.65, "HSE06, relaxed": -1.28}, "formation_energy_eV": {"r²SCAN": 4.06, "HSE06": 3.85, "DD-PBE0": 3.94, "HISS": 4.35, "HSE06, relaxed": 3.85}}], "level_(+2/0)_from_the_conduction_edge_eV": {"r²SCAN": 0.59, "HSE06": 0.44, "DD-PBE0": 0.04, "HISS": 0.22, "HSE06, relaxed": 0.41}, "that_level_with_the_lower_forms_one_hop_away_eV": {"r²SCAN": 0.72, "HSE06": 0.52, "DD-PBE0": 0.1, "HISS": 0.23, "HSE06, relaxed": 0.49}, "stable_charge_at_the_conduction_edge,_before_any_hop": {"r²SCAN": "+2", "HSE06": "+2", "DD-PBE0": "+2", "HISS": "+2", "HSE06, relaxed": "+2"}, "those_methods_agree_on_it": true, "levels_with_every_charge_at_the_chosen_site_eV": {"(+2/0)": {"r²SCAN": 0.02, "HSE06": -0.1, "DD-PBE0": -0.5, "HISS": -0.37, "HSE06, relaxed": -0.13}}, "notes": ["At charge +2, the film doesn't go back once the defect is undone, but in r²SCAN stays 0.44 eV over where it began.", "At charge 0, r²SCAN's search found a way under 0.2 eV high on which it gives electrons to the conduction band."], "note_on_the_runs": "A run of rough relaxations has up to four, with the time of all and the steps of the longest.", "run_times": ["rough r²SCAN relaxations of a search, in our DFT code, 43 runs (149 to 150 atoms): 67 to 1,972 s each on 4 vCPUs (AMD EPYC, Intel Xeon).", "relaxations with a learned potential, and not DFT, 2 runs (149 atoms): 6 to 7 s each on one shared H100.", "r²SCAN relaxation and single point, in our DFT code, 5 runs (149 to 150 atoms): 211 to 492 s each on 8 vCPUs (Intel Xeon).", "single points in HSE06, DD-PBE0, HISS, with the search for lower states, in our DFT code, 4 runs (149 to 150 atoms): 40 to 48 s each on one H100.", "HSE06 relaxation and single point, in our DFT code, 4 runs (149 to 150 atoms): 18 to 20 s each on one H100.", "the molecule O₂ in each method, in our DFT code (2 atoms): 44 s on one H200.", "r²SCAN force constants by finite differences, in our DFT code (150 atoms): 345 s on 8 vCPUs (Intel Xeon).", "single points in r²SCAN, HSE06, DD-PBE0, HISS, with the search for lower states, in our DFT code (150 atoms): 128 s on one H100.", "single points in HSE06, with the search for lower states, in our DFT code (150 atoms): 31 s on one H100."]}